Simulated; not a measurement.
{"formula": "CrNi2Ir", "space_group": "I-4m2", "property": "optical response and colour of a metal", "method": {"name": "r²SCAN", "program": "dft", "known_error": "In our tests on 21 metals, its reflectance near 633 nm missed the measured one by 4 percentage points in the median, but by 19 to 28 in copper, TiN and AuAl₂, and in an earlier test by 38 in VN."}, "notes": ["The spectrum is that of independent particles, without local fields or spin–orbit coupling. The free electrons' damping isn't calculated, but taken as 0.1 eV. The transitions between bands are smeared by 0.1 eV, and their lifetimes, which would smooth peaks and dips, are left out.", "A reflectance is a flat surface's at normal incidence, and the colour is that of its mirror reflection in daylight. They and ε are means over polarisations. The film is free-standing and has that mean ε, and the sunlight is AM1.5G. The sphere is far smaller than the wavelength, and a value for a range is a mean over photon energy. The dip is the lowest clear local minimum from 390 to 750 nm, and its place is only rough.", "These are the figures of the magnetic order that is given, and can change much with that order. The plasma energy and colour can be far off if the moments are false.", "The lowest plasmon is taken as the first energy at which ε₁ rises through zero with an ε₂ under 2, or under 5 if that zero is sharp. The strongest peak of energy loss can lie far higher. Over 8 eV ε₁ often grazes zero, so the plasmon can be many eV wide, and another zero could have counted. Its energy hasn't been tested against measurement.", "The remaining notes are on the crystal's structure and ground state.", "r²SCAN puts the magnetic metals Cr, Fe and Co too low in energy beside many of their compounds, so one that has been made can seem unstable, most of all where that element is among its competing phases.", "r²SCAN can give a metal moments that are too large, or that the real one lacks, and can choose the wrong order."], "values": {"unscreened_plasma_energy_of_free_electrons_eV": 4.18, "least_unscreened_plasma_energy_over_polarisations_eV": 2.47, "polarisation_of_plasmon_and_onset": "across c", "lowest_plasmon_eV": 23.76, "interband_onset_eV": null, "reflectance_percent": {"450 nm": 61, "550 nm": 65, "633 nm": 65, "650 nm": 65}, "permittivity_at_633_nm": {"ε1": -7.6, "ε2": 31}, "dip_in_reflectance": {"wavelength_nm": 460, "reflectance_percent": 61}, "interband_ε2": {"0.5 eV": 86, "0.75 eV": 107, "1 eV": 85, "1.25 eV": 57, "1.5 eV": 41, "2 eV": 30, "3 eV": 23, "5 eV": 6.5}, "plasmonic_quality_−ε1/ε2_at_633_nm": 0.25, "colour_CIELAB": {"L*": 84, "a*": 0, "b*": 3, "C*": 3}, "sunlight_absorbed_by_an_opaque_piece_percent": 31, "daylight_through_a_10_nm_film_percent": 14, "width_of_hyperbolic_range_eV": 0.0, "absorption_of_a_small_sphere_in_water_um2_per_um3": {"400 to 700 nm": 10, "700 to 1350 nm": 2.8}, "mean_interband_ε2_from_800_to_2500_nm": 75}, "structure": {"cell": {"a": 3.621, "c": 7.285}, "sites": [["Cr", "2a", 0, 0, 0], ["Ni", "2b", 0, 0, 0.5], ["Ni", "2c", 0, 0.5, 0.25], ["Ir", "2d", 0, 0.5, 0.75]], "relaxed_in": "r²SCAN", "starting_structure": "a calculated one from the Alexandria database"}, "ground_state": {"method": "r²SCAN", "program": "dft", "energy_above_hull_meV_per_atom": 42, "magnetic_order": "antiferromagnetic"}, "notes_on_the_results": {"notes": ["The free electrons' plasma energy is 4.18 eV (4.8 across c and 2.5 along c). The plasmon is given for light polarised across c, where the crystal conducts best. That polarisation's ε₁ first rises through zero at 10.98 eV, but with an ε₂ of 2.3 that is too damped to count as a plasmon. With such a loss a zero counts only if its width is under a fifth of its energy, and this one's width is 5.68 eV. The lowest zero that is sharp, or has little loss, is the plasmon at 23.76 eV.", "For light polarised across c, the ε₂ of the transitions between bands is already over 1 at 0.3 eV, the lowest energy that is looked at, so no onset is given. A clear window, in which it stays under 1 just above the plasmon, is looked for only where the plasmon lies under 5 eV.", "The absorption of a small sphere of it in water has no strong, clear peak between 0.5 and 5 eV, but rises to 76 μm² per μm³ by 5 eV. The sphere's plasmon needs ε₁ near −3.5 and a small ε₂.", "From 0.33 eV to 0.92 eV, ε₁ is negative for one polarisation and positive for another. But to count as hyperbolic it has to be larger in size than ε₂ in both, and no such range is 0.05 eV wide. Within that stretch it comes nearest at 0.50 eV, where ε is −53 + 102i across c and 52 + 94i along c."]}, "run_times": {"this_property": ["r²SCAN single point with independent-particle optics (8 atoms, 960 k-points, 480-point k-mesh for the optics, 141 bands, k·p interpolation between the k-points, spin-polarised): 98 s on 16 vCPUs (AMD EPYC)."]}}